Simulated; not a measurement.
{"formula": "VSbO2Br", "space_group": "P2_1/m", "property": "effective masses", "method": {"name": "r²SCAN+U without spin–orbit coupling or phonons, as the bare bands' conductivity masses, averaged over each edge's carriers at 300 K", "program": "The DFT code and BoltzTraP2 26.3.1"}, "notes": ["A carrier's mass is the harmonic mean over directions.", "The distance to the next band is the least at one k-point, among the states within 0.1 eV of the edge.", "Spin–orbit coupling on its heavy atoms can change the masses markedly.", "The moments are held in their order, which a real crystal may have lost at 300 K. Another order, even of nearly the same energy, can halve or double a heavy mass.", "Values are capped at 50 mₑ. A heavier mass is only rough, and the interpolation's noise can make it far too light.", "These masses can depend strongly on the U, and with the same U two codes differed by a quarter in one of our tests. Real carriers in such a crystal may hop as small polarons, which are left out.", "The remaining notes are on the crystal's structure and ground state.", "In our tests on oxides, the gap in r²SCAN with a U missed measured ones by 0.5 eV on average, and was about as often too wide as too narrow.", "r²SCAN+U can choose the wrong magnetic order, or give one to a crystal that really has none."], "caution": "Some of these results are doubtful; see the notes after them.", "values": {"electron_mass_mₑ": 1.2, "electron_masses_by_direction_mₑ": {"along b": 0.72, "at 15° from [10−1]": 1.1, "along [101]": 3.6}, "electron_density_of_states_mass_mₑ": 1.7, "effective_density_of_conduction_states_at_300_K_per_cm3": 5.6e+19, "distance_to_the_next_conduction_band_of_its_spin_eV": 0.05, "hole_mass_mₑ": 15, "hole_masses_by_direction_mₑ": {"along b": 5.7, "at 15° from the normal to the ab plane": "over 50", "at 15° from a": "over 50"}, "hole_density_of_states_mass_mₑ": 10, "effective_density_of_valence_states_at_300_K_per_cm3": 8.1e+20, "distance_to_the_next_valence_band_of_its_spin_eV": 0.01}, "structure": {"cell": {"a": 6.276, "b": 3.657, "c": 8.122, "beta": 106.79}, "sites": [["V", "2e", 0.1912, 0.25, 0.4747], ["Sb", "2e", 0.1551, 0.25, 0.8933], ["O", "2e", 0.982, 0.25, 0.6398], ["O", "2e", 1.0006, 0.25, 0.1015], ["Br", "2e", 0.5362, 0.25, 0.3235]], "relaxed_in": "r²SCAN+U (U = 1 eV on V)", "starting_structure": "a calculated one from the Open Quantum Materials Database"}, "ground_state": {"method": "r²SCAN+U", "program": "dft", "energy_above_hull_meV_per_atom": 196, "magnetic_order": "antiferromagnetic"}, "notes_on_the_results": {"notes": ["Holes: 5.67 mₑ along b, 66 at 15° from the normal to the ab plane and 160 at 15° from a, with a harmonic mean of 15.2. Their density-of-states mass, with all bands and valleys, is 10.2 mₑ. At the edge's own wavevector, the next band of its spin lies 0.29 eV lower. Among the states within 0.1 eV of the edge, that vertical distance falls to about 0.01 eV.", "The magnetic cell is twice as large as the crystal's primitive cell. That folds the bands, so the next band can be the same one, brought from another wavevector."], "on_the_method": {"known_error": "We have no test on magnets or on bands as narrow as its holes', whose masses depend strongly on the functional and the U, and whose real carriers often hop as small polarons."}}, "run_times": {"this_property": ["r²SCAN+U single point with band energies, 6 runs (20 atoms, 120 k-points, spin-polarised): from 33 s (bands at 46 k-points) to 1.8 min (bands at 320 k-points) on 16 vCPUs (Intel Xeon), summing to 6.8 min.", "BoltzTraP2, band interpolation and Boltzmann transport (20 atoms, 20 bands, 631 irreducible k-points): 23 s on 4 vCPUs (AMD EPYC).", "Together these used 1.8 vCPU-hours."]}}